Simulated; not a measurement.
{"formula": "ScZrV2O6", "space_group": "P1", "property": "altermagnetism and spin splitting", "method": {"name": "r²SCAN+U (U = 1 eV on V)", "program": "dft", "known_error": "Its classing of a given order agreed with a second analysis for all 137 antiferromagnets in our tests, so it is as sure as the calculated order and structure."}, "notes": ["These values belong to the calculated collinear order, which may well not be the real one, and another order would have others.", "The remaining notes are on the crystal's structure and ground state.", "In our tests on oxides, the gap in r²SCAN with a U missed measured ones by 0.5 eV on average, and was about as often too wide as too narrow.", "r²SCAN+U can choose the wrong magnetic order, or give one to a crystal that really has none.", "With a U, an order of the d orbitals can distort a crystal far more than it really does."], "caution": "The crystal's structure or ground state is in some doubt; see the notes after the results.", "structure": {"cell": {"a": 5.232, "b": 5.249, "c": 5.595, "alpha": 117.37, "beta": 90.07, "gamma": 119.6}, "sites": [["Sc", "1a", 0, 0, 0], ["Zr", "1a", 0.5035, 0.9995, 0.5025], ["V", "1a", 0.2998, 0.5914, 0.8908], ["V", "1a", 0.7981, 0.5865, 0.3855], ["O", "1a", 0.0971, 0.7743, 0.1735], ["O", "1a", 0.1957, 0.7675, 0.6839], ["O", "1a", 0.3942, 0.4868, 0.1753], ["O", "1a", 0.5782, 0.4821, 0.6854], ["O", "1a", 0.6903, 0.0815, 0.181], ["O", "1a", 0.9031, 0.0932, 0.6814]], "relaxed_in": "r²SCAN+U (U = 1 eV on V)", "starting_structure": "a calculated one from the Alexandria database"}, "values": {"is_altermagnet": false, "largest_spin_moment_within_a_sphere_μB": 2.07}, "ground_state": {"method": "r²SCAN+U", "program": "dft", "energy_above_hull_meV_per_atom": 38, "magnetic_order": "antiferromagnetic"}, "notes_on_the_results": {"notes": ["In the calculated order, spins are opposed in half of the V1–V2 pairs at 3.82 Å and in half at 3.84 Å. An element's sites are numbered as they come in the structure. The real crystal's pattern can be another.", "It isn't an altermagnet, since a translation takes one spin's atoms to the other's, which makes the two spins' bands the same at every k-point. None of the orders that were searched is one.", "The remaining notes are on the crystal's structure and ground state.", "The crystal's relaxation began in space group R3 with 10 atoms in the primitive cell, and didn't keep that symmetry.", "Against the structure on which the magnetic orders were first compared, the lowest one's relaxation strains the crystal by up to 1.0%."]}}